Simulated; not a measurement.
{"formula": "Li5US5", "space_group": "C2/m", "property": "magnetic ground state among collinear orders", "method": {"name": "r²SCAN", "program": "dft", "known_error": "On compounds of Ce, Yb and the actinides in our tests, it told rightly whether a magnet has a net moment or is an antiferromagnet in 29 of 41, and gave moments to 30 of 43 that have no magnetic order. Its competing phases and elements may have used any of our builds. Put on one zero, their energies agreed within 0.13 meV per atom in nine of ten, but about one magnetic run in fifty ended in another state."}, "notes": ["The moments are spins alone, and a site's is that within a sphere whose radius is about 0.4 of its atom's shortest bond.", "A label such as S2 counts that element's sites, in the structure's order.", "The values with spin–orbit coupling rest on a further run, with no atom moved and the spins started along c. All the others leave it out. A small change in an actinide's spin doesn't show that the coupling matters little.", "A partly filled 5f shell has several states in r²SCAN, and a calculation can end in one that is up to 0.1 eV per atom above the lowest, with another gap and another ranking of the magnetic orders.", "The moments on uranium are the spins alone, without the orbital moment, which opposes the spin and is usually as large or larger. The real moments on uranium, and their order, may be quite different, or they may vanish.", "r²SCAN puts the filled 5f levels of uranium too high and the empty ones too low, so the real gap may be much wider than r²SCAN's.", "With spin–orbit coupling a gap in r²SCAN is usually too narrow, so it needn't be nearer the real one than the gap without."], "caution": "Some of these results are doubtful; see the notes after them.", "values": {"magnetic_order": "antiferromagnetic", "kind_of_order_is_decided_in_this_method": true, "net_moment_μB_per_formula_unit": 0.0, "site_moments_μB": {"U": [1.17, -1.17], "S2": [0.04, -0.04], "S3": [0.05, -0.05]}, "with_spin_orbit": {"sizes_of_spin_moments_μB": {"U": 1.08}}, "without_it_on_the_same_k_points": {"sizes_of_spin_moments_μB": {"U": 1.17}}, "list_of_orders": [{"order": "the ground state's order (spins opposed in all of the U–U pairs at 5.26 Å, half at 6.60 Å and all at 7.36 Å)", "energy_meV_per_magnetic_atom": -7.0}, {"order": "spins opposed in all of the U–U pairs at 5.26 Å, half at 6.60 Å and none at 7.36 Å", "energy_meV_per_magnetic_atom": -6.2}, {"order": "spins opposed in none of the U–U pairs at 5.26 Å, none at 6.60 Å and all at 7.36 Å", "energy_meV_per_magnetic_atom": -1.3}, {"order": "spins opposed in none of the U–U pairs at 5.26 Å, all at 6.60 Å and all at 7.36 Å", "energy_meV_per_magnetic_atom": -0.6}, {"order": "parallel spins", "energy_meV_per_magnetic_atom": 0}]}, "structure": {"cell": {"a": 12.111, "b": 5.259, "c": 7.362, "beta": 109.87}, "sites": [["Li", "2a", 0, 0, 0], ["Li", "4i", 0.3054, 0, 0.177], ["Li", "4i", 0.3099, 0, 0.6334], ["U", "2c", 0, 0, 0.5], ["S", "2d", 0, 0.5, 0.5], ["S", "4i", 0.1503, 0, 0.3191], ["S", "4i", 0.1683, 0, 0.8279]], "relaxed_in": "r²SCAN", "starting_structure": "a calculated one from the Alexandria database"}, "ground_state": {"method": "r²SCAN", "program": "dft", "energy_above_hull_meV_per_atom": 29}, "notes_on_the_results": {"notes": ["By their coarse meshes of k-points, the list's energies can be several meV off.", "Spins are opposed in all of the U–U pairs at 5.26 Å and in half at 6.60 Å. The spins form alternating (1 1 −1) layers, 4.2 Å apart. The pairs that S bridges at over 140° are U–S–U at 5.26 Å (180°), all opposed.", "This is the lowest state found from seven collinear starts. The list's distances and energies, per U, are from rougher runs with fewer k-points, on the structure relaxed from parallel spins. With the full k-points, and relaxed only where that promised a gain, this state lies 7.0 meV per U below parallel spins. Relaxing this order promised next to no gain, so its structure is the one to which the parallel start relaxed. The list leaves out further states, from −0.3 up."]}}